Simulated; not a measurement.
{"formula": "Y5Al2Ge", "space_group": "I4/mcm", "property": "magnetic moments under pressure", "method": {"name": "r²SCAN, from cells of slightly less and more volume with the shape and atoms relaxed, at 0 K", "program": "dft", "known_error": "In our tests of r²SCAN on three strongly magnetic metals, the net moment's fall with pressure was within 12% of the measured one in two of them, but three times too small in YFe₂, and in 29 crystals whose d ln m/d ln V was 1 or more, another meta-GGA found no magnetic order in half, and typically differed by a factor of two in the rest."}, "caution": "The crystal's structure or ground state is in some doubt; see the notes after the results.", "structure": {"cell": {"a": 7.855, "c": 13.543}, "sites": [["Y", "4c", 0, 0, 0], ["Y", "16l", 0.1678, 0.6678, 0.1494], ["Al", "8h", 0.3773, 0.8773, 0], ["Ge", "4a", 0, 0, 0.25]], "relaxed_in": "r²SCAN", "starting_structure": "a guess, made by putting other elements into a known structure and scaling its cell"}, "values": {"log_moment_slope_with_log_volume": -2.71, "hydrostatic_bulk_modulus_GPa": 54.9}, "ground_state": {"method": "r²SCAN", "program": "dft", "energy_above_hull_meV_per_atom": 48, "magnetic_order": "ferromagnetic", "kind_of_order_is_decided_in_this_method": false}, "notes_on_the_results": {"notes": ["With 2% less and more volume (steps of 0.02 in ln V), and the shape and atoms relaxed, in the same magnetic order, the pressure changes by +1.10 and −1.09 GPa, which is a bulk modulus of 54.9 GPa. Each 1% of volume changes a by 0.09% and c by 0.82%.", "The integral of the spin density's size, which is 0.08 μB per atom, changes by +6.38% when squeezed and by −4.45% when stretched, so d ln m/d ln V is −2.71. The net moment changes by +0.037 and −0.027 μB per formula unit.", "The remaining notes are on the crystal's structure and ground state.", "The magnetic order is undecided, since a rougher run with opposed spins, which are slight within the atomic spheres, ended near or below parallel spins and wasn't followed up. DFT often gives a metal weak moments that the real one lacks, so this one's may not be real."]}, "run_times": {"this_property": ["r²SCAN relaxation in a fixed cell, 7 runs (16 atoms, 245 k-points, spin-polarised): from 22 s (1 step) to 3.1 min (4 steps) on 16 vCPUs, summing to 8.9 min."]}}